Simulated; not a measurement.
{"material": "amorphous Zr₀.₈Hf₀.₂O₂ on GaN", "family": "amorphous insulators on GaN and silicon carbide", "design": {"channel": "GaN", "host": "Zr", "guest": "Hf", "share": 0.2, "nitrogen": 0}, "what": "one periodic stack of amorphous Zr₀.₈Hf₀.₂O₂ and GaN(0001), with two interfaces", "formula": "Ga120Hf7Zr28H18N120O79", "method": "Quenched from the melt with the learned potential PET-MAD, and partly relaxed in r²SCAN with the channel's inner planes held. The barriers use this stack's line-up, HSE06 edges for the channel, and dielectric-dependent PBE0 edges for the vibrating glass. The channel is two mirrored halves, whose backs are capped with hydrogen and face each other across a gap.", "check_against_measurements": {"summary": "Barriers for holes were compared with 18 photoemission values from three groups, mostly of simple oxides on GaN. A change of insulator within one group's values was 0.63 eV off, against 1.03 eV for predicting no change, but among the metal oxides alone it was hardly better than predicting no change. Barriers for electrons failed the same check (1.6 eV off, no better than no change), and oxynitrides, the interface's own dipole and the other properties are unchecked.", "properties": {"barrier for holes": {"bar": "missed, with an error in a change of 0.63 eV, where 0.5 was allowed and predicting no change gives 1.03", "least_change_taken_as_resolved": "0.65 eV"}}, "failed": {"barrier for electrons": "an error in a change of 1.63 eV, against a bar of 0.50 and 1.60 for predicting no change"}}, "caveats": ["The hybrid's gaps of these glasses can miss those of real films by about 2 eV either way. Silica's is 9.9 eV against a measured 8.9 (Afanas'ev and Stesmans, 2000), and MgO's barriers on GaN are 2.3 eV for holes and 0.1 for electrons, against a measured 1.2 and 2.8 (Supardan and colleagues, 2019)."], "caution": "Some of these results are doubtful; see the notes after them.", "against_photoemission": "This very pair wasn't compared. In the check's ZrO₂ on GaN, the insulator's conduction edge over the channel's valence edge is 0.32 eV below one group's measured value, and the barrier for holes is 0.75 eV above one group's measured value. This design may miss by another amount.", "quench_ps": 13.8, "barriers_ev": {"electrons": 1.635, "holes": 0.737}, "r2scan_gap_at_one_k_point_ev": 2.198, "largest_force_left_ev_angstrom": 0.113, "structure_from_learned_potential": {"lattice_angstrom": [[9.567, 5.524, 0.0], [-9.567, 5.524, 0.0], [0.0, 0.0, 45.196]], "sites_fractional": [["Ga", 0.0006, 0.4999, 0.6194], ["Ga", 0.167, 0.8292, 0.621], ["Ga", 0.0025, 0.0063, 0.621], ["Ga", 0.1733, 0.3373, 0.6178], ["Ga", 0.3322, 0.6649, 0.6229], ["Ga", 0.3339, 0.1678, 0.6206], ["Ga", 0.5001, 0.4998, 0.6208], ["Ga", 0.6655, 0.8335, 0.6221], ["Ga", 0.5019, 0.9993, 0.6214], ["Ga", 0.666, 0.3342, 0.6215], ["Ga", 0.8343, 0.6669, 0.6133], ["Ga", 0.8339, 0.168, 0.6198], ["N", 0.1678, 0.6653, 0.6062], ["N", 0.3338, 0.9989, 0.6073], ["N", 0.1707, 0.1674, 0.6052], ["N", 0.3399, 0.5065, 0.6057], ["N", 0.4984, 0.8319, 0.6074], ["N", 0.5011, 0.3344, 0.6066], ["N", 0.6676, 0.6686, 0.6068], ["N", 0.8307, 0.9985, 0.6066], ["N", 0.6658, 0.1677, 0.6071], ["N", 0.832, 0.499, 0.6056], ["N", 0.0021, 0.8358, 0.6074], ["N", 0.0003, 0.3333, 0.6057], ["Ga", 0.1678, 0.6667, 0.5634], ["Ga", 0.334, 0.0002, 0.5638], ["Ga", 0.1677, 0.1668, 0.5628], ["Ga", 0.3345, 0.5018, 0.5631], ["Ga", 0.4992, 0.8328, 0.5641], ["Ga", 0.4999, 0.3333, 0.5636], ["Ga", 0.6648, 0.6671, 0.5628], ["Ga", 0.8326, 0.9995, 0.5636], ["Ga", 0.6662, 0.1665, 0.5636], ["Ga", 0.8329, 0.498, 0.5623], ["Ga", 0.0024, 0.8357, 0.5629], ["Ga", 0.9998, 0.3329, 0.5629], ["N", 0.0, 0.5, 0.5492], ["N", 0.1667, 0.8333, 0.5492], ["N", 0.0, 0.0, 0.5492], ["N", 0.1667, 0.3333, 0.5492], ["N", 0.3333, 0.6667, 0.5492], ["N", 0.3333, 0.1667, 0.5492], ["N", 0.5, 0.5, 0.5492], ["N", 0.6667, 0.8333, 0.5492], ["N", 0.5, 0.0, 0.5492], ["N", 0.6667, 0.3333, 0.5492], ["N", 0.8333, 0.6667, 0.5492], ["N", 0.8333, 0.1667, 0.5492], ["Ga", 0.0, 0.5, 0.5059], ["Ga", 0.1667, 0.8333, 0.5059], ["Ga", 0.0, 0.0, 0.5059], ["Ga", 0.1667, 0.3333, 0.5059], ["Ga", 0.3333, 0.6667, 0.5059], ["Ga", 0.3333, 0.1667, 0.5059], ["Ga", 0.5, 0.5, 0.5059], ["Ga", 0.6667, 0.8333, 0.5059], ["Ga", 0.5, 0.0, 0.5059], ["Ga", 0.6667, 0.3333, 0.5059], ["Ga", 0.8333, 0.6667, 0.5059], ["Ga", 0.8333, 0.1667, 0.5059], ["N", 0.1667, 0.6667, 0.4917], ["N", 0.3333, 1.0, 0.4917], ["N", 0.1667, 0.1667, 0.4917], ["N", 0.3333, 0.5, 0.4917], ["N", 0.5, 0.8333, 0.4917], ["N", 0.5, 0.3333, 0.4917], ["N", 0.6667, 0.6667, 0.4917], ["N", 0.8333, 1.0, 0.4917], ["N", 0.6667, 0.1667, 0.4917], ["N", 0.8333, 0.5, 0.4917], ["N", 0.0, 0.8333, 0.4917], ["N", 1.0, 0.3333, 0.4917], ["Ga", 0.1667, 0.6667, 0.4484], ["Ga", 0.3333, 1.0, 0.4484], ["Ga", 0.1667, 0.1667, 0.4484], ["Ga", 0.3333, 0.5, 0.4484], ["Ga", 0.5, 0.8333, 0.4484], ["Ga", 0.5, 0.3333, 0.4484], ["Ga", 0.6667, 0.6667, 0.4484], ["Ga", 0.8333, 1.0, 0.4484], ["Ga", 0.6667, 0.1667, 0.4484], ["Ga", 0.8333, 0.5, 0.4484], ["Ga", 0.0, 0.8333, 0.4484], ["Ga", 1.0, 0.3333, 0.4484], ["N", 0.0, 0.5, 0.4342], ["N", 0.1667, 0.8333, 0.4342], ["N", 0.0, 0.0, 0.4342], ["N", 0.1667, 0.3333, 0.4342], ["N", 0.3333, 0.6667, 0.4342], ["N", 0.3333, 0.1667, 0.4342], ["N", 0.5, 0.5, 0.4342], ["N", 0.6667, 0.8333, 0.4342], ["N", 0.5, 0.0, 0.4342], ["N", 0.6667, 0.3333, 0.4342], ["N", 0.8333, 0.6667, 0.4342], ["N", 0.8333, 0.1667, 0.4342], ["Ga", 0.0, 0.5, 0.3909], ["Ga", 0.1667, 0.8333, 0.3909], ["Ga", 0.0, 0.0, 0.3909], ["Ga", 0.1667, 0.3333, 0.3909], ["Ga", 0.3333, 0.6667, 0.3909], ["Ga", 0.3333, 0.1667, 0.3909], ["Ga", 0.5, 0.5, 0.3909], ["Ga", 0.6667, 0.8333, 0.3909], ["Ga", 0.5, 0.0, 0.3909], ["Ga", 0.6667, 0.3333, 0.3909], ["Ga", 0.8333, 0.6667, 0.3909], ["Ga", 0.8333, 0.1667, 0.3909], ["N", 0.1667, 0.6667, 0.3768], ["N", 0.3333, 1.0, 0.3768], ["N", 0.1667, 0.1667, 0.3768], ["N", 0.3333, 0.5, 0.3768], ["N", 0.5, 0.8333, 0.3768], ["N", 0.5, 0.3333, 0.3768], ["N", 0.6667, 0.6667, 0.3768], ["N", 0.8333, 1.0, 0.3768], ["N", 0.6667, 0.1667, 0.3768], ["N", 0.8333, 0.5, 0.3768], ["N", 0.0, 0.8333, 0.3768], ["N", 1.0, 0.3333, 0.3768], ["H", 0.3333, 1.0, 0.3542], ["H", 0.1667, 0.1667, 0.3542], ["H", 0.3333, 0.5, 0.3542], ["H", 0.5, 0.8333, 0.3542], ["H", 0.6667, 0.6667, 0.3542], ["H", 0.6667, 0.1667, 0.3542], ["H", 0.8333, 0.5, 0.3542], ["H", 0.0, 0.8333, 0.3542], ["H", 1.0, 0.3333, 0.3542], ["Ga", 0.001, 0.4972, 0.0006], ["Ga", 0.1697, 0.8317, 0.0028], ["Ga", 0.0038, 0.0034, 0.998], ["Ga", 0.1703, 0.3321, 0.0011], ["Ga", 0.3359, 0.6606, 0.0007], ["Ga", 0.3396, 0.1652, 0.9995], ["Ga", 0.5055, 0.5009, 0.0001], ["Ga", 0.6701, 0.8313, 0.9978], ["Ga", 0.5048, 0.9997, 0.0002], ["Ga", 0.6704, 0.3344, 0.0001], ["Ga", 0.8328, 0.6631, 1.0], ["Ga", 0.8314, 0.1636, 0.0014], ["N", 0.1693, 0.662, 0.0147], ["N", 0.3372, 0.9979, 0.0147], ["N", 0.1719, 0.1652, 0.0139], ["N", 0.3371, 0.4978, 0.0148], ["N", 0.503, 0.8297, 0.0136], ["N", 0.5042, 0.3349, 0.0142], ["N", 0.6699, 0.668, 0.0141], ["N", 0.8349, 0.9976, 0.0135], ["N", 0.6662, 0.1667, 0.0149], ["N", 0.8361, 0.4998, 0.0149], ["N", 0.0009, 0.8343, 0.013], ["N", 0.0013, 0.3304, 0.0142], ["Ga", 0.167, 0.6655, 0.0578], ["Ga", 0.3346, 0.0004, 0.0576], ["Ga", 0.1675, 0.166, 0.0571], ["Ga", 0.3342, 0.4999, 0.0577], ["Ga", 0.501, 0.8329, 0.057], ["Ga", 0.5006, 0.3337, 0.0572], ["Ga", 0.6671, 0.6673, 0.0572], ["Ga", 0.8334, 0.999, 0.0569], ["Ga", 0.6662, 0.1668, 0.0577], ["Ga", 0.8334, 0.5, 0.0576], ["Ga", 0.9995, 0.8339, 0.057], ["Ga", 0.0002, 0.333, 0.0575], ["N", 0.0, 0.5, 0.0716], ["N", 0.1667, 0.8333, 0.0716], ["N", 0.0, 0.0, 0.0716], ["N", 0.1667, 0.3333, 0.0716], ["N", 0.3333, 0.6667, 0.0716], ["N", 0.3333, 0.1667, 0.0716], ["N", 0.5, 0.5, 0.0716], ["N", 0.6667, 0.8333, 0.0716], ["N", 0.5, 0.0, 0.0716], ["N", 0.6667, 0.3333, 0.0716], ["N", 0.8333, 0.6667, 0.0716], ["N", 0.8333, 0.1667, 0.0716], ["Ga", 0.0, 0.5, 0.1149], ["Ga", 0.1667, 0.8333, 0.1149], ["Ga", 0.0, 0.0, 0.1149], ["Ga", 0.1667, 0.3333, 0.1149], ["Ga", 0.3333, 0.6667, 0.1149], ["Ga", 0.3333, 0.1667, 0.1149], ["Ga", 0.5, 0.5, 0.1149], ["Ga", 0.6667, 0.8333, 0.1149], ["Ga", 0.5, 0.0, 0.1149], ["Ga", 0.6667, 0.3333, 0.1149], ["Ga", 0.8333, 0.6667, 0.1149], ["Ga", 0.8333, 0.1667, 0.1149], ["N", 0.1667, 0.6667, 0.1291], ["N", 0.3333, 1.0, 0.1291], ["N", 0.1667, 0.1667, 0.1291], ["N", 0.3333, 0.5, 0.1291], ["N", 0.5, 0.8333, 0.1291], ["N", 0.5, 0.3333, 0.1291], ["N", 0.6667, 0.6667, 0.1291], ["N", 0.8333, 1.0, 0.1291], ["N", 0.6667, 0.1667, 0.1291], ["N", 0.8333, 0.5, 0.1291], ["N", 0.0, 0.8333, 0.1291], ["N", 1.0, 0.3333, 0.1291], ["Ga", 0.1667, 0.6667, 0.1724], ["Ga", 0.3333, 1.0, 0.1724], ["Ga", 0.1667, 0.1667, 0.1724], ["Ga", 0.3333, 0.5, 0.1724], ["Ga", 0.5, 0.8333, 0.1724], ["Ga", 0.5, 0.3333, 0.1724], ["Ga", 0.6667, 0.6667, 0.1724], ["Ga", 0.8333, 1.0, 0.1724], ["Ga", 0.6667, 0.1667, 0.1724], ["Ga", 0.8333, 0.5, 0.1724], ["Ga", 0.0, 0.8333, 0.1724], ["Ga", 1.0, 0.3333, 0.1724], ["N", 0.0, 0.5, 0.1866], ["N", 0.1667, 0.8333, 0.1866], ["N", 0.0, 0.0, 0.1866], ["N", 0.1667, 0.3333, 0.1866], ["N", 0.3333, 0.6667, 0.1866], ["N", 0.3333, 0.1667, 0.1866], ["N", 0.5, 0.5, 0.1866], ["N", 0.6667, 0.8333, 0.1866], ["N", 0.5, 0.0, 0.1866], ["N", 0.6667, 0.3333, 0.1866], ["N", 0.8333, 0.6667, 0.1866], ["N", 0.8333, 0.1667, 0.1866], ["Ga", 0.0, 0.5, 0.2299], ["Ga", 0.1667, 0.8333, 0.2299], ["Ga", 0.0, 0.0, 0.2299], ["Ga", 0.1667, 0.3333, 0.2299], ["Ga", 0.3333, 0.6667, 0.2299], ["Ga", 0.3333, 0.1667, 0.2299], ["Ga", 0.5, 0.5, 0.2299], ["Ga", 0.6667, 0.8333, 0.2299], ["Ga", 0.5, 0.0, 0.2299], ["Ga", 0.6667, 0.3333, 0.2299], ["Ga", 0.8333, 0.6667, 0.2299], ["Ga", 0.8333, 0.1667, 0.2299], ["N", 0.1667, 0.6667, 0.244], ["N", 0.3333, 1.0, 0.244], ["N", 0.1667, 0.1667, 0.244], ["N", 0.3333, 0.5, 0.244], ["N", 0.5, 0.8333, 0.244], ["N", 0.5, 0.3333, 0.244], ["N", 0.6667, 0.6667, 0.244], ["N", 0.8333, 1.0, 0.244], ["N", 0.6667, 0.1667, 0.244], ["N", 0.8333, 0.5, 0.244], ["N", 0.0, 0.8333, 0.244], ["N", 1.0, 0.3333, 0.244], ["H", 0.3333, 1.0, 0.2666], ["H", 0.1667, 0.1667, 0.2666], ["H", 0.3333, 0.5, 0.2666], ["H", 0.5, 0.8333, 0.2666], ["H", 0.6667, 0.6667, 0.2666], ["H", 0.6667, 0.1667, 0.2666], ["H", 0.8333, 0.5, 0.2666], ["H", 0.0, 0.8333, 0.2666], ["H", 1.0, 0.3333, 0.2666], ["O", 0.3936, 0.7303, 0.784], ["O", 0.0625, 0.1163, 0.8851], ["O", 0.3053, 0.283, 0.9168], ["O", 0.6442, 0.8234, 0.6628], ["O", 0.5945, 0.6795, 0.8452], ["Zr", 0.5116, 0.6469, 0.8025], ["O", 0.6438, 0.1887, 0.9144], ["O", 0.8872, 0.4522, 0.8169], ["O", 0.6854, 0.3407, 0.9589], ["O", 0.0639, 0.3212, 0.8378], ["O", 0.3593, 0.1649, 0.6615], ["O", 0.49, 0.9948, 0.7627], ["O", 0.7577, 0.2817, 0.7738], ["O", 0.5148, 0.5174, 0.9591], ["O", 0.5054, 0.9957, 0.6637], ["O", 0.6755, 0.4012, 0.8508], ["Zr", 0.6115, 0.1684, 0.8658], ["Zr", 0.3388, 0.984, 0.6833], ["Zr", 0.5115, 0.2719, 0.9295], ["O", 0.9637, 0.8492, 0.7417], ["O", 0.6709, 0.3882, 0.718], ["O", 0.553, 0.8343, 0.7163], ["O", 0.1768, 0.8098, 0.9623], ["Zr", 0.2133, 0.793, 0.8584], ["O", 0.2568, 0.8514, 0.816], ["Zr", 0.3968, 0.796, 0.7436], ["O", 0.6053, 0.4652, 0.9107], ["O", 0.3489, 0.3968, 0.8597], ["Zr", 0.9059, 0.1588, 0.8645], ["O", 0.9044, 0.189, 0.9127], ["Hf", 0.8349, 0.327, 0.9336], ["O", 0.1368, 0.2173, 0.7162], ["O", 0.1784, 0.8215, 0.6616], ["O", 0.7741, 0.6535, 0.8785], ["O", 0.6956, 0.0336, 0.8756], ["O", 0.9003, 0.5068, 0.9078], ["O", 0.3531, 0.6834, 0.8546], ["Zr", 0.0305, 0.212, 0.6803], ["O", 0.8272, 0.6515, 0.959], ["O", 0.3647, 0.4699, 0.7779], ["O", 0.4117, 0.4295, 0.7138], ["Zr", 0.1501, 0.6143, 0.6905], ["O", 0.0764, 0.3838, 0.7673], ["Hf", 0.7125, 0.6846, 0.9252], ["Zr", 0.3563, 0.2879, 0.7947], ["O", 0.5875, 0.8748, 0.8215], ["O", 0.8328, 0.1753, 0.6613], ["O", 0.998, 0.7327, 0.8506], ["O", 0.0925, 0.5725, 0.8591], ["Zr", 0.4565, 0.9522, 0.8107], ["O", 0.6748, 0.6563, 0.7126], ["O", 0.6849, 0.7616, 0.7825], ["Zr", 0.3442, 0.8152, 0.939], ["Zr", 0.2129, 0.4801, 0.8635], ["Zr", 0.5952, 0.1945, 0.7447], ["O", 0.7122, 0.1756, 0.7113], ["O", 0.5133, 0.9744, 0.9596], ["Zr", 0.0878, 0.1962, 0.9297], ["O", 0.9826, 0.4944, 0.9597], ["O", 0.8134, 0.132, 0.8215], ["O", 0.8691, 0.0356, 0.7104], ["Hf", 0.3581, 0.4894, 0.9321], ["O", 0.0303, 0.3976, 0.7024], ["O", 0.1924, 0.7508, 0.9075], ["O", 0.1863, 0.3488, 0.6573], ["O", 0.4462, 0.9505, 0.8584], ["O", 0.9853, 0.5134, 0.6592], ["O", 0.9004, 0.0696, 0.774], ["O", 0.3034, 0.5933, 0.7223], ["O", 0.1865, 0.352, 0.9604], ["Zr", 0.5028, 0.6318, 0.6944], ["O", 0.2762, 0.1595, 0.8279], ["Zr", 0.9333, 0.3134, 0.7985], ["O", 0.9385, 0.58, 0.7114], ["O", 0.5399, 0.4623, 0.8149], ["Zr", 0.5681, 0.503, 0.8655], ["Hf", 0.6859, 0.3932, 0.802], ["O", 0.5156, 0.5026, 0.6615], ["Zr", 0.7882, 0.9441, 0.8067], ["O", 0.1806, 0.4319, 0.9054], ["Hf", 0.8326, 0.3815, 0.6925], ["Zr", 0.5539, 0.816, 0.87], ["Zr", 0.0093, 0.0455, 0.743], ["Zr", 0.8873, 0.5207, 0.8623], ["O", 0.2658, 0.816, 0.7145], ["O", 0.5002, 0.8627, 0.9104], ["O", 0.5037, 0.6225, 0.9015], ["Zr", 0.0088, 0.6774, 0.9355], ["O", 0.0101, 0.0439, 0.6595], ["O", 0.1967, 0.1986, 0.7662], ["O", 0.5687, 0.1636, 0.821], ["O", 0.7483, 0.8656, 0.9013], ["O", 0.8074, 0.1608, 0.9611], ["O", 0.3793, 0.1629, 0.9606], ["Hf", 0.8244, 0.6457, 0.7354], ["Zr", 0.2665, 0.1714, 0.871], ["O", 0.4558, 0.2028, 0.8842], ["O", 0.3154, 0.6487, 0.664], ["Zr", 0.6961, 0.9935, 0.9291], ["O", 0.0185, 0.0464, 0.958], ["O", 0.8315, 0.2998, 0.8684], ["Zr", 0.6967, 0.9974, 0.6899], ["O", 0.9451, 0.8033, 0.9171], ["O", 0.769, 0.55, 0.7732], ["O", 0.4285, 0.1429, 0.7141], ["O", 0.3365, 0.647, 0.9576], ["O", 0.5084, 0.2741, 0.7737], ["Hf", 0.2286, 0.3929, 0.7429], ["O", 0.6865, 0.8332, 0.956], ["Zr", 0.9535, 0.8616, 0.8746], ["O", 0.6757, 0.3529, 0.6622], ["O", 0.8898, 0.9591, 0.8437], ["O", 0.1746, 0.9569, 0.8741], ["Zr", 0.4997, 0.3362, 0.6905]]}, "structure_after_r2scan": {"lattice_angstrom": [[9.567, 5.524, 0.0], [-9.567, 5.524, 0.0], [0.0, 0.0, 45.196]], "sites_fractional": [["Ga", 0.999, 0.5001, 0.6198], ["Ga", 0.1655, 0.8298, 0.6211], ["Ga", 0.0009, 0.0067, 0.6214], ["Ga", 0.1716, 0.3372, 0.6185], ["Ga", 0.3304, 0.6649, 0.6232], ["Ga", 0.3329, 0.168, 0.6207], ["Ga", 0.499, 0.5002, 0.621], ["Ga", 0.664, 0.8337, 0.6225], ["Ga", 0.5001, 0.9991, 0.6217], ["Ga", 0.6646, 0.3344, 0.6217], ["Ga", 0.8334, 0.6671, 0.614], ["Ga", 0.832, 0.1678, 0.6201], ["N", 0.1664, 0.6655, 0.6064], ["N", 0.333, 0.9992, 0.6072], ["N", 0.1693, 0.1679, 0.6054], ["N", 0.3381, 0.5062, 0.606], ["N", 0.4969, 0.8319, 0.6076], ["N", 0.5, 0.3348, 0.6066], ["N", 0.6667, 0.6689, 0.607], ["N", 0.8293, 0.9987, 0.6067], ["N", 0.6643, 0.1677, 0.6072], ["N", 0.8308, 0.4991, 0.6057], ["N", 0.0008, 0.8364, 0.6074], ["N", 0.9989, 0.3336, 0.606], ["Ga", 0.1677, 0.6666, 0.5636], ["Ga", 0.334, 0.0003, 0.5639], ["Ga", 0.1675, 0.1669, 0.5631], ["Ga", 0.3342, 0.5017, 0.5634], ["Ga", 0.4989, 0.8328, 0.5643], ["Ga", 0.4998, 0.3334, 0.5636], ["Ga", 0.6648, 0.6672, 0.563], ["Ga", 0.8325, 0.9996, 0.5638], ["Ga", 0.6659, 0.1664, 0.5638], ["Ga", 0.8328, 0.4981, 0.5625], ["Ga", 0.0021, 0.8358, 0.5631], ["Ga", 0.9997, 0.3331, 0.5632], ["N", 0.0, 0.5, 0.5492], ["N", 0.1667, 0.8333, 0.5492], ["N", 0.0, 0.0, 0.5492], ["N", 0.1667, 0.3333, 0.5492], ["N", 0.3333, 0.6667, 0.5492], ["N", 0.3333, 0.1667, 0.5492], ["N", 0.5, 0.5, 0.5492], ["N", 0.6667, 0.8333, 0.5492], ["N", 0.5, 0.0, 0.5492], ["N", 0.6667, 0.3333, 0.5492], ["N", 0.8333, 0.6667, 0.5492], ["N", 0.8333, 0.1667, 0.5492], ["Ga", 0.0, 0.5, 0.5059], ["Ga", 0.1667, 0.8333, 0.5059], ["Ga", 0.0, 0.0, 0.5059], ["Ga", 0.1667, 0.3333, 0.5059], ["Ga", 0.3333, 0.6667, 0.5059], ["Ga", 0.3333, 0.1667, 0.5059], ["Ga", 0.5, 0.5, 0.5059], ["Ga", 0.6667, 0.8333, 0.5059], ["Ga", 0.5, 0.0, 0.5059], ["Ga", 0.6667, 0.3333, 0.5059], ["Ga", 0.8333, 0.6667, 0.5059], ["Ga", 0.8333, 0.1667, 0.5059], ["N", 0.1667, 0.6667, 0.4917], ["N", 0.3333, 1.0, 0.4917], ["N", 0.1667, 0.1667, 0.4917], ["N", 0.3333, 0.5, 0.4917], ["N", 0.5, 0.8333, 0.4917], ["N", 0.5, 0.3333, 0.4917], ["N", 0.6667, 0.6667, 0.4917], ["N", 0.8333, 1.0, 0.4917], ["N", 0.6667, 0.1667, 0.4917], ["N", 0.8333, 0.5, 0.4917], ["N", 0.0, 0.8333, 0.4917], ["N", 1.0, 0.3333, 0.4917], ["Ga", 0.1667, 0.6667, 0.4484], ["Ga", 0.3333, 1.0, 0.4484], ["Ga", 0.1667, 0.1667, 0.4484], ["Ga", 0.3333, 0.5, 0.4484], ["Ga", 0.5, 0.8333, 0.4484], ["Ga", 0.5, 0.3333, 0.4484], ["Ga", 0.6667, 0.6667, 0.4484], ["Ga", 0.8333, 1.0, 0.4484], ["Ga", 0.6667, 0.1667, 0.4484], ["Ga", 0.8333, 0.5, 0.4484], ["Ga", 0.0, 0.8333, 0.4484], ["Ga", 1.0, 0.3333, 0.4484], ["N", 0.0, 0.5, 0.4342], ["N", 0.1667, 0.8333, 0.4342], ["N", 0.0, 0.0, 0.4342], ["N", 0.1667, 0.3333, 0.4342], ["N", 0.3333, 0.6667, 0.4342], ["N", 0.3333, 0.1667, 0.4342], ["N", 0.5, 0.5, 0.4342], ["N", 0.6667, 0.8333, 0.4342], ["N", 0.5, 0.0, 0.4342], ["N", 0.6667, 0.3333, 0.4342], ["N", 0.8333, 0.6667, 0.4342], ["N", 0.8333, 0.1667, 0.4342], ["Ga", 0.0, 0.5, 0.3909], ["Ga", 0.1667, 0.8333, 0.3909], ["Ga", 0.0, 0.0, 0.3909], ["Ga", 0.1667, 0.3333, 0.3909], ["Ga", 0.3333, 0.6667, 0.3909], ["Ga", 0.3333, 0.1667, 0.3909], ["Ga", 0.5, 0.5, 0.3909], ["Ga", 0.6667, 0.8333, 0.3909], ["Ga", 0.5, 0.0, 0.3909], ["Ga", 0.6667, 0.3333, 0.3909], ["Ga", 0.8333, 0.6667, 0.3909], ["Ga", 0.8333, 0.1667, 0.3909], ["N", 0.1667, 0.6667, 0.3768], ["N", 0.3333, 1.0, 0.3768], ["N", 0.1667, 0.1667, 0.3768], ["N", 0.3333, 0.5, 0.3768], ["N", 0.5, 0.8333, 0.3768], ["N", 0.5, 0.3333, 0.3768], ["N", 0.6667, 0.6667, 0.3768], ["N", 0.8333, 1.0, 0.3768], ["N", 0.6667, 0.1667, 0.3768], ["N", 0.8333, 0.5, 0.3768], ["N", 0.0, 0.8333, 0.3768], ["N", 1.0, 0.3333, 0.3768], ["H", 0.3333, 1.0, 0.3542], ["H", 0.1667, 0.1667, 0.3542], ["H", 0.3333, 0.5, 0.3542], ["H", 0.5, 0.8333, 0.3542], ["H", 0.6667, 0.6667, 0.3542], ["H", 0.6667, 0.1667, 0.3542], ["H", 0.8333, 0.5, 0.3542], ["H", 0.0, 0.8333, 0.3542], ["H", 1.0, 0.3333, 0.3542], ["Ga", 0.9984, 0.4976, 0.9998], ["Ga", 0.167, 0.8322, 0.0032], ["Ga", 0.0019, 0.0046, 0.9984], ["Ga", 0.1679, 0.3328, 0.0013], ["Ga", 0.3336, 0.6618, 0.0007], ["Ga", 0.3375, 0.1655, 0.9998], ["Ga", 0.502, 0.5002, 0.0001], ["Ga", 0.6678, 0.8322, 0.9979], ["Ga", 0.5026, 0.0004, 0.0006], ["Ga", 0.6685, 0.3352, 0.9995], ["Ga", 0.83, 0.664, 0.0001], ["Ga", 0.829, 0.1651, 0.0009], ["N", 0.1668, 0.662, 0.0146], ["N", 0.3351, 0.9983, 0.0149], ["N", 0.1704, 0.1666, 0.014], ["N", 0.335, 0.4988, 0.0148], ["N", 0.501, 0.8302, 0.0138], ["N", 0.5027, 0.335, 0.0142], ["N", 0.6668, 0.668, 0.014], ["N", 0.8327, 0.999, 0.0135], ["N", 0.6644, 0.1679, 0.0149], ["N", 0.8343, 0.5006, 0.0146], ["N", 0.9985, 0.835, 0.0133], ["N", 0.999, 0.3314, 0.014], ["Ga", 0.1666, 0.6652, 0.0576], ["Ga", 0.3344, 0.0005, 0.0577], ["Ga", 0.1673, 0.1663, 0.0571], ["Ga", 0.3339, 0.5, 0.0577], ["Ga", 0.5007, 0.8329, 0.057], ["Ga", 0.5007, 0.3337, 0.0571], ["Ga", 0.6666, 0.6673, 0.0571], ["Ga", 0.8331, 0.9994, 0.0568], ["Ga", 0.6661, 0.1672, 0.0576], ["Ga", 0.8332, 0.4999, 0.0573], ["Ga", 0.999, 0.8339, 0.057], ["Ga", 0.9997, 0.3332, 0.0573], ["N", 0.0, 0.5, 0.0716], ["N", 0.1667, 0.8333, 0.0716], ["N", 0.0, 0.0, 0.0716], ["N", 0.1667, 0.3333, 0.0716], ["N", 0.3333, 0.6667, 0.0716], ["N", 0.3333, 0.1667, 0.0716], ["N", 0.5, 0.5, 0.0716], ["N", 0.6667, 0.8333, 0.0716], ["N", 0.5, 0.0, 0.0716], ["N", 0.6667, 0.3333, 0.0716], ["N", 0.8333, 0.6667, 0.0716], ["N", 0.8333, 0.1667, 0.0716], ["Ga", 0.0, 0.5, 0.1149], ["Ga", 0.1667, 0.8333, 0.1149], ["Ga", 0.0, 0.0, 0.1149], ["Ga", 0.1667, 0.3333, 0.1149], ["Ga", 0.3333, 0.6667, 0.1149], ["Ga", 0.3333, 0.1667, 0.1149], ["Ga", 0.5, 0.5, 0.1149], ["Ga", 0.6667, 0.8333, 0.1149], ["Ga", 0.5, 0.0, 0.1149], ["Ga", 0.6667, 0.3333, 0.1149], ["Ga", 0.8333, 0.6667, 0.1149], ["Ga", 0.8333, 0.1667, 0.1149], ["N", 0.1667, 0.6667, 0.1291], ["N", 0.3333, 1.0, 0.1291], ["N", 0.1667, 0.1667, 0.1291], ["N", 0.3333, 0.5, 0.1291], ["N", 0.5, 0.8333, 0.1291], ["N", 0.5, 0.3333, 0.1291], ["N", 0.6667, 0.6667, 0.1291], ["N", 0.8333, 1.0, 0.1291], ["N", 0.6667, 0.1667, 0.1291], ["N", 0.8333, 0.5, 0.1291], ["N", 0.0, 0.8333, 0.1291], ["N", 1.0, 0.3333, 0.1291], ["Ga", 0.1667, 0.6667, 0.1724], ["Ga", 0.3333, 1.0, 0.1724], ["Ga", 0.1667, 0.1667, 0.1724], ["Ga", 0.3333, 0.5, 0.1724], ["Ga", 0.5, 0.8333, 0.1724], ["Ga", 0.5, 0.3333, 0.1724], ["Ga", 0.6667, 0.6667, 0.1724], ["Ga", 0.8333, 1.0, 0.1724], ["Ga", 0.6667, 0.1667, 0.1724], ["Ga", 0.8333, 0.5, 0.1724], ["Ga", 0.0, 0.8333, 0.1724], ["Ga", 1.0, 0.3333, 0.1724], ["N", 0.0, 0.5, 0.1866], ["N", 0.1667, 0.8333, 0.1866], ["N", 0.0, 0.0, 0.1866], ["N", 0.1667, 0.3333, 0.1866], ["N", 0.3333, 0.6667, 0.1866], ["N", 0.3333, 0.1667, 0.1866], ["N", 0.5, 0.5, 0.1866], ["N", 0.6667, 0.8333, 0.1866], ["N", 0.5, 0.0, 0.1866], ["N", 0.6667, 0.3333, 0.1866], ["N", 0.8333, 0.6667, 0.1866], ["N", 0.8333, 0.1667, 0.1866], ["Ga", 0.0, 0.5, 0.2299], ["Ga", 0.1667, 0.8333, 0.2299], ["Ga", 0.0, 0.0, 0.2299], ["Ga", 0.1667, 0.3333, 0.2299], ["Ga", 0.3333, 0.6667, 0.2299], ["Ga", 0.3333, 0.1667, 0.2299], ["Ga", 0.5, 0.5, 0.2299], ["Ga", 0.6667, 0.8333, 0.2299], ["Ga", 0.5, 0.0, 0.2299], ["Ga", 0.6667, 0.3333, 0.2299], ["Ga", 0.8333, 0.6667, 0.2299], ["Ga", 0.8333, 0.1667, 0.2299], ["N", 0.1667, 0.6667, 0.244], ["N", 0.3333, 1.0, 0.244], ["N", 0.1667, 0.1667, 0.244], ["N", 0.3333, 0.5, 0.244], ["N", 0.5, 0.8333, 0.244], ["N", 0.5, 0.3333, 0.244], ["N", 0.6667, 0.6667, 0.244], ["N", 0.8333, 1.0, 0.244], ["N", 0.6667, 0.1667, 0.244], ["N", 0.8333, 0.5, 0.244], ["N", 0.0, 0.8333, 0.244], ["N", 1.0, 0.3333, 0.244], ["H", 0.3333, 1.0, 0.2666], ["H", 0.1667, 0.1667, 0.2666], ["H", 0.3333, 0.5, 0.2666], ["H", 0.5, 0.8333, 0.2666], ["H", 0.6667, 0.6667, 0.2666], ["H", 0.6667, 0.1667, 0.2666], ["H", 0.8333, 0.5, 0.2666], ["H", 0.0, 0.8333, 0.2666], ["H", 1.0, 0.3333, 0.2666], ["O", 0.3898, 0.7326, 0.7841], ["O", 0.0545, 0.1176, 0.8854], ["O", 0.2983, 0.285, 0.9171], ["O", 0.6412, 0.8259, 0.6631], ["O", 0.5782, 0.677, 0.8454], ["Zr", 0.5078, 0.6495, 0.8024], ["O", 0.6323, 0.187, 0.9151], ["O", 0.8782, 0.4486, 0.8178], ["O", 0.6804, 0.3444, 0.9584], ["O", 0.0539, 0.324, 0.8386], ["O", 0.3561, 0.1667, 0.6614], ["O", 0.4836, 0.9977, 0.7631], ["O", 0.7514, 0.2823, 0.7739], ["O", 0.5025, 0.5083, 0.9592], ["O", 0.501, 0.9967, 0.6639], ["O", 0.6695, 0.4035, 0.8512], ["Zr", 0.6051, 0.1735, 0.8664], ["Zr", 0.3347, 0.986, 0.6835], ["Zr", 0.5048, 0.2775, 0.9301], ["O", 0.9528, 0.8503, 0.7427], ["O", 0.6666, 0.3925, 0.7181], ["O", 0.5461, 0.8368, 0.7165], ["O", 0.1704, 0.8107, 0.9628], ["Zr", 0.207, 0.7975, 0.8592], ["O", 0.2507, 0.8548, 0.8166], ["Zr", 0.3904, 0.7987, 0.7441], ["O", 0.6005, 0.4706, 0.9107], ["O", 0.3404, 0.4002, 0.8603], ["Zr", 0.8993, 0.1627, 0.8654], ["O", 0.8971, 0.1877, 0.9132], ["Hf", 0.8284, 0.3299, 0.9312], ["O", 0.1298, 0.2168, 0.7168], ["O", 0.175, 0.8248, 0.6616], ["O", 0.7653, 0.6591, 0.8775], ["O", 0.6887, 0.0381, 0.8764], ["O", 0.89, 0.5155, 0.9081], ["O", 0.3435, 0.6908, 0.8567], ["Zr", 0.0254, 0.2116, 0.6807], ["O", 0.8219, 0.6567, 0.9593], ["O", 0.3603, 0.4726, 0.7777], ["O", 0.4041, 0.4307, 0.7133], ["Zr", 0.1456, 0.6157, 0.6909], ["O", 0.0744, 0.3901, 0.7678], ["Hf", 0.7066, 0.6894, 0.9251], ["Zr", 0.351, 0.2909, 0.7949], ["O", 0.58, 0.8791, 0.8221], ["O", 0.8287, 0.1737, 0.6614], ["O", 0.993, 0.737, 0.8512], ["O", 0.0847, 0.5756, 0.86], ["Zr", 0.4498, 0.9576, 0.8112], ["O", 0.6667, 0.6572, 0.7131], ["O", 0.6826, 0.7698, 0.7834], ["Zr", 0.3382, 0.8187, 0.9393], ["Zr", 0.2059, 0.4847, 0.8638], ["Zr", 0.5896, 0.1972, 0.745], ["O", 0.7065, 0.1781, 0.7113], ["O", 0.5081, 0.9747, 0.9602], ["Zr", 0.0813, 0.1969, 0.9302], ["O", 0.9764, 0.4956, 0.9589], ["O", 0.8021, 0.1378, 0.8231], ["O", 0.8625, 0.0389, 0.7115], ["Hf", 0.3506, 0.4925, 0.9324], ["O", 0.0246, 0.3989, 0.7028], ["O", 0.186, 0.7563, 0.908], ["O", 0.181, 0.35, 0.6579], ["O", 0.4402, 0.9581, 0.8587], ["O", 0.9817, 0.515, 0.6595], ["O", 0.8977, 0.0834, 0.7753], ["O", 0.2973, 0.5962, 0.7227], ["O", 0.18, 0.3528, 0.9607], ["Zr", 0.4962, 0.634, 0.6944], ["O", 0.2688, 0.1643, 0.8283], ["Zr", 0.9266, 0.3129, 0.7983], ["O", 0.9355, 0.5833, 0.7117], ["O", 0.5342, 0.4634, 0.8151], ["Zr", 0.5605, 0.5042, 0.8659], ["Hf", 0.6796, 0.3943, 0.8024], ["O", 0.512, 0.5047, 0.6616], ["Zr", 0.7807, 0.9524, 0.8073], ["O", 0.1721, 0.4329, 0.9055], ["Hf", 0.8283, 0.3848, 0.6929], ["Zr", 0.5472, 0.8197, 0.8705], ["Zr", 0.0011, 0.0484, 0.7442], ["Zr", 0.8812, 0.5253, 0.8625], ["O", 0.2604, 0.8184, 0.7145], ["O", 0.4922, 0.8646, 0.9107], ["O", 0.4967, 0.626, 0.9023], ["Zr", 0.0022, 0.6817, 0.9357], ["O", 0.0074, 0.0443, 0.66], ["O", 0.1893, 0.2018, 0.767], ["O", 0.5617, 0.1685, 0.8213], ["O", 0.739, 0.8678, 0.9012], ["O", 0.8014, 0.1657, 0.9608], ["O", 0.3735, 0.1629, 0.9608], ["Hf", 0.8173, 0.6461, 0.7356], ["Zr", 0.2596, 0.1754, 0.8715], ["O", 0.4508, 0.2104, 0.8844], ["O", 0.3128, 0.6512, 0.6643], ["Zr", 0.6873, 0.9966, 0.9293], ["O", 0.0156, 0.0486, 0.9586], ["O", 0.8263, 0.3061, 0.8726], ["Zr", 0.6912, 0.999, 0.6904], ["O", 0.9366, 0.8063, 0.917], ["O", 0.7632, 0.5512, 0.7733], ["O", 0.4244, 0.1457, 0.714], ["O", 0.3327, 0.65, 0.9579], ["O", 0.5024, 0.2763, 0.7736], ["Hf", 0.2232, 0.3953, 0.743], ["O", 0.6806, 0.8347, 0.9562], ["Zr", 0.9456, 0.8653, 0.8746], ["O", 0.6723, 0.3542, 0.6623], ["O", 0.8807, 0.9631, 0.8441], ["O", 0.1682, 0.9615, 0.8747], ["Zr", 0.4954, 0.339, 0.6905]]}, "definitions": "The barrier for holes is the channel's valence edge less the insulator's, and that for electrons is the insulator's conduction edge less the channel's. By our own rule, the glass's valence edge passes over one filled level for every 20 anions, which in oxides usually puts it 0.2 to 0.7 eV under the highest, and with nitrogen can put it further. Its conduction edge passes over up to as many empty levels that are spread over fewer than ten atoms.", "notes_on_the_results": {"known_limit": "Against 12 measured cases on GaN and SiC, ten of this method's conduction edges were within about 0.8 eV, as often high as low. MgO's was about 3 eV too low, and that of an oxide of Al and Ti 1.5 eV too high. So a change in the barrier for electrons between insulators was no better than predicting none. "}, "run_times": ["r²SCAN and HSE06 on the channel's crystal (4 atoms): 11 s on 16 vCPUs (Intel Xeon).", "melt, quench and vibrations of the glass with PET-MAD, 6 runs (105 atoms): 776 to 2,480 s each on 4 vCPUs (AMD EPYC, Intel Xeon).", "r²SCAN relaxation of the glass in the DFT code, 6 runs (105 atoms): 126 to 591 s each on 16 vCPUs (AMD EPYC, Intel Xeon).", "levels of the glass in the DFT code, once with HSE06 and twice with dielectric-dependent PBE0, 6 runs (105 atoms): 230 to 538 s each on 16 vCPUs (AMD EPYC, Intel Xeon).", "melt and quench of the insulator on the channel with PET-MAD, 10 runs (282 atoms): 993 to 2,951 s each on 16 vCPUs (AMD EPYC).", "r²SCAN relaxation of the stack in the DFT code, 10 runs (372 atoms): 330 to 698 s each on 16 vCPUs (AMD EPYC, Intel Xeon)."]}